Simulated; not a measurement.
{"formula": "Pb3Se2At2", "space_group": "C2/m", "property": "band gap", "method": {"name": "HSE06, without phonons or spin–orbit coupling, but for the values that name the coupling", "program": "dft", "known_error": "In our tests on ten halides of Tl or Pb, HSE06 without spin–orbit coupling missed the measured gap by 0.3 eV on average, either way."}, "notes": ["HSE06's band edges were sought on its k-mesh, at points where the ground state's bands lie at or near their edges, and where its own levels pointed to a narrower gap. So a place that symmetry doesn't fix is usually taken from those bands, and is only rough.", "The change that spin–orbit coupling makes to the gap is from HSE06 made self-consistent with it.", "In our tests on five halides of Tl or Pb, HSE06's gap with the coupling was 0.4 to 1.0 eV narrower than the measured one.", "Coordinates of k are in the reciprocal axes of the conventional cell.", "The remaining notes are on the crystal's structure and ground state.", "Nearly all the compounds of At from which the hull is built are copies of like elements' compounds, so a missing competing phase is likelier than usual.", "Spin–orbit coupling, left out unless a result names it, is strong in At. In our r²SCAN tests it raised four astatides' formation energies by 0.2 eV per At atom, lowered KAtF₄'s by as much, and narrowed the astatides' gaps by up to 0.9 eV.", "The ground state's two gaps alone don't show whether spin–orbit coupling has inverted the bands."], "caution": "Some of these results are doubtful; see the notes after them.", "values": {"band_gap_eV": 1.54, "gap_type": "indirect, but nearly direct", "valence_top_at": "near k = (0.74, 0, 0.08)", "conduction_bottom_at": "near k = (0.82, 0, 0.12)", "least_direct_gap_eV": 1.55, "least_direct_gap_at": "near k = (0.79, 0, 0.12)", "band_gap_with_spin_orbit_eV": 0.76, "gap_type_with_spin_orbit": "indirect", "least_direct_gap_with_spin_orbit_eV": 0.82}, "structure": {"cell": {"a": 14.477, "b": 4.379, "c": 8.19, "beta": 98.39}, "sites": [["Pb", "2a", 0, 0, 0], ["Pb", "4i", 0.2452, 0, 0.781], ["Se", "4i", 0.3691, 0, 0.0926], ["At", "4i", 0.113, 0, 0.3793]], "relaxed_in": "r²SCAN+rVV10", "starting_structure": "a guess, made by putting other elements into another crystal's structure, with its cell estimated from like compounds, by learned potentials and a fit to DFT's volumes"}, "ground_state": {"method": "r²SCAN+rVV10", "program": "dft", "energy_above_hull_meV_per_atom": 32, "band_gap_eV": 1.33, "band_gap_with_spin_orbit_eV": 0.59, "magnetic_order": "none"}, "notes_on_the_results": {"notes": ["At their nearest, the two edges' k-points lie 0.05 Å⁻¹ apart.", "In so narrow a gap the coupling may have inverted the bands, which this calculation doesn't check."]}, "run_times": {"this_property": ["HSE06 single point with band energies, 3 runs (7 atoms): from 23 s (36 k-points, bands at 8 k-points) to 69 s (72 k-points, bands at 7 k-points) on 16 vCPUs, summing to 2.1 min.", "HSE06+SOC single point with band energies (7 atoms, 36 k-points, bands at 3 k-points): 4.3 min on 32 vCPUs (Intel Xeon).", "Together these used 2.8 vCPU-hours."]}}